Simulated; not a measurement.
{"formula": "Na3ReF8", "space_group": "I4/mmm", "property": "relaxed structure and formation energy", "method": {"name": "r²SCAN", "program": "dft", "known_error": "On oxides and halides in our tests, it missed measured formation enthalpies by 0.07 eV per atom and volumes by 1% on average. Its competing phases and elements may have used any of our builds. Put on one zero, their energies agreed within 0.13 meV per atom in nine of ten, but about one magnetic run in fifty ended in another state."}, "notes": ["A learned potential took the relaxation's first steps, and DFT finished it. No distortion of lower symmetry was looked for, except any that an order of spins or orbitals brings, so the crystal may be unstable against one.", "The values with spin–orbit coupling rest on a further run, with no atom moved and the spins started along c. All the others leave it out.", "The hull is built from a list of measured and predicted phases of these elements, in the same method. Most of those were relaxed by a learned potential and then loosely by DFT, which in a few left the potential's cell as it was.", "In our tests the cohesive energies of 22 transition metals missed by 0.4 eV per atom on average, and a compound carries its elements' errors in proportion.", "A label such as Na1 counts that element's sites, in the structure's order.", "The formation energy is relative to bcc Na, hcp Re and F₂ molecules.", "Our list of phases has no other structure of this formula, so none was compared.", "Its gap is called direct or indirect in the zone of the magnetic cell, which is twice as large as the crystal's primitive cell and folds its bands.", "With spin–orbit coupling a gap in r²SCAN is usually too narrow, so it needn't be nearer the real one than the gap without.", "The magnetic orders were compared without spin–orbit coupling, which is strong on Re, and can change which is lowest.", "r²SCAN can choose the wrong magnetic order, or give one to a crystal that really has none."], "caution": "Some of these results are doubtful; see the notes after them.", "values": {"formation_energy_eV_per_atom": -2.716, "energy_above_hull_meV_per_atom": 6, "cohesive_energy_eV_per_atom": 4.2, "band_gap_eV": 2.44, "gap_is_direct": false, "least_direct_gap_eV": 2.45, "density_g_per_cm3": 4.75, "volume_Å3_per_atom": 11.87, "magnetic_order": "antiferromagnetic", "kind_of_order_is_decided_in_this_method": true, "net_moment_μB_per_formula_unit": 0.0, "formation_energy_with_spin_orbit_eV_per_atom": -2.709, "band_gap_with_spin_orbit_eV": 2.33, "dimensions_of_bonding": 3, "is_polar": false, "nearest_neighbours_Å": {"Re–F": 2.01, "Na–F": 2.35}, "neighbours": {"Na1": "8 F at 2.37 Å [distorted NaF₈ cube]", "Na2": "8 F at 2.35 Å [NaF₈ cube]", "Re": "8 F at 2.01 Å [ReF₈ cube]", "F": "1 Re at 2.01 Å and 3 Na (2 at 2.35 and 1 at 2.37 Å)"}, "shortest_distances_of_other_pairs_Å": {"Na–Na": 3.69, "Na–Re": 3.69}, "lowest_mixture_of_other_formulas": [{"formula": "Na2ReF8", "space_group": "Pnma", "share_of_atoms": 0.458, "formation_energy_eV_per_atom": -2.646, "structure_is_by_analogy": true}, {"formula": "Na2ReF6", "space_group": "P4_2/mnm", "share_of_atoms": 0.375, "formation_energy_eV_per_atom": -2.711, "structure_is_from": "OQMD"}, {"formula": "NaF", "space_group": "Fm-3m", "share_of_atoms": 0.167, "formation_energy_eV_per_atom": -2.951, "structure_is_from": "the Materials Project"}], "energy_above_that_mixture_meV_per_atom": 6}, "structure": {"cell": {"a": 5.242, "c": 10.365}, "sites": [["Na", "2a", 0, 0, 0], ["Na", "4d", 0, 0.5, 0.25], ["Re", "2b", 0, 0, 0.5], ["F", "16m", 0.2216, 0.2216, 0.3878]], "relaxed_in": "r²SCAN", "before_relaxation": {"source": "a calculated one, made by putting other elements into a structure from the Materials Project or the Crystallography Open Database and relaxing it with the learned potential PET-OMat", "space_group": "I4/mmm", "cell": {"a": 5.353, "c": 10.621}, "sites": [["Na", "2a", 0, 0, 0], ["Na", "4d", 0, 0.5, 0.25], ["Re", "2b", 0, 0, 0.5], ["F", "16m", 0.2197, 0.2197, 0.3891]]}}, "notes_on_the_results": {"notes": ["Through its 8 F, each Na shares edges with 8 Na and 4 Re. Through its 8 F, Re shares edges with 12 Na.", "The relaxed crystal is itself among the listed phases, one from OQMD.", "Without a U, the gap in r²SCAN of a compound with moments on an open d shell can be several times too narrow."]}, "run_times": {"relaxation_and_ground_state": ["The learned potential PET-MAD, first guess at the structure, which DFT may not use (12 atoms): 13 s on 4 vCPUs (Intel Xeon).", "r²SCAN single point, 10 runs: from 6 s (12 atoms, 75 k-points, light settings) to 19 s (24 atoms, 54 k-points, spin-polarised, light settings) on 4 vCPUs (Intel Xeon), summing to 1.9 min.", "r²SCAN single point, 2 runs (24 atoms, spin-polarised): 8 s (64 k-points, light settings) and 16 s (128 k-points) on 16 vCPUs (Intel Xeon).", "r²SCAN relaxation (12 atoms, 75 k-points, spin-polarised, 5 steps): 16 s on 4 vCPUs (Intel Xeon).", "r²SCAN single point with band energies, 2 runs (24 atoms, 128 k-points, spin-polarised): 16 s (bands at 12 k-points) and 24 s (bands at 53 k-points) on 16 vCPUs (Intel Xeon).", "r²SCAN single point with band energies (24 atoms, 3×3×3 k-mesh, bands at 8 k-points, spin-polarised): 22 s on 4 vCPUs (Intel Xeon).", "r²SCAN+SOC single point with band energies, 2 runs (24 atoms, 3×3×3 k-mesh): 24 s (with a search for the band edges over many further k-points) and 36 s (bands at 8 k-points) on 16 vCPUs (Intel Xeon).", "Together these used 44 vCPU-minutes."]}}